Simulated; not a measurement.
{"formula": "BaAu2SnSe3S", "space_group": "P1", "property": "spin–orbit splittings at the band edges", "method": {"name": "r²SCAN with spin–orbit coupling", "program": "dft", "known_error": "In our tests on 11 semiconductors with no atom heavier than tellurium, r²SCAN's split-off energies were typically 5% under the measured ones (in Carrier and Wei, arXiv:cond-mat/0403409), while its gaps are usually too narrow, and its spin splittings have had only one test against measurement (Sakano et al., arXiv:1205.3005)."}, "notes": ["The bands, and so the gap, were made self-consistent with spin–orbit coupling, with no atom moved.", "Coordinates of k are in the reciprocal axes of the conventional cell."], "caution": "The crystal's structure or ground state is in some doubt; see the notes after the results.", "structure": {"cell": {"a": 6.632, "b": 6.685, "c": 6.706, "alpha": 103.27, "beta": 119.15, "gamma": 106.07}, "sites": [["Ba", "1a", 0, 0, 0], ["Au", "1a", 0.4979, 0.6773, 0.1761], ["Au", "1a", 0.5022, 0.3133, 0.837], ["Sn", "1a", 0.9932, 0.4906, 0.4942], ["Se", "1a", 0.0248, 0.4917, 0.8902], ["Se", "1a", 0.3996, 0.4912, 0.5414], ["Se", "1a", 0.9714, 0.8594, 0.4651], ["S", "1a", 0.6154, 0.1457, 0.1185]], "relaxed_in": "r²SCAN+rVV10", "starting_structure": "a calculated one from the Open Quantum Materials Database"}, "values": {"r²SCAN_gap_without_the_coupling_eV": 0.93, "r²SCAN_gap_with_the_coupling_eV": 0.89, "valence_top_at": "near k = (−0.47, 0.47, 0.53)", "conduction_bottom_at": "near k = (0, 0.01, −0.01)", "valence_spin_splitting_meV": 25, "valence_spin_splitting_coefficient_α_eV_Å": 0.31, "conduction_spin_splitting_meV": 5, "conduction_spin_splitting_coefficient_α_eV_Å": 0.22}, "ground_state": {"method": "r²SCAN+rVV10", "program": "dft", "energy_above_hull_meV_per_atom": 27, "magnetic_order": "none"}, "notes_on_the_results": {"notes": ["Without the coupling, neither edge is a threefold level that lies clear of the other bands, so no split-off energy is given.", "Spins at the valence edge: the band's two branches lie 25 meV apart. The edge lies 0.058 Å⁻¹ from the zone-boundary point k = (−0.5, 0.5, 0.5), where time reversal makes them meet, and 6.9 meV higher than the band there. Near that point they part by 2αk, with a linear coefficient α of 0.31 eV Å roughly along [1 1 0], 0.22 roughly along [2 0 3], and 0.13 at right angles to both. The edge's offset is partly in a direction with less splitting, and parts the levels only as 0.040 Å⁻¹ would at the largest α. The spins point towards the point or away from it, in a radial pattern, one way where k lies roughly along [1 1 0] and the other way where it lies across that. Their component along any one axis makes up at most 61% of their squared length, with each direction of k weighted by its splitting squared. Rashba's pattern makes up 1% of the spins' squared length, with the same weights.", "Spins at the conduction edge: the band's two branches lie 5.2 meV apart. The edge lies 0.013 Å⁻¹ from Γ, where time reversal makes them meet, and under 1 meV lower than the band there. Near Γ they part by 2αk, with a linear coefficient α of 0.22 eV Å roughly along [2 0 3], 0.10 roughly along [3 3 1], and next to nothing at right angles to both. The spins mix Rashba's pattern with a radial one. Their component along any one axis makes up at most 84% of their squared length, with each direction of k weighted by its splitting squared. Rashba's pattern makes up 16% of the spins' squared length, with the same weights.", "The remaining notes are on the crystal's structure and ground state.", "At its size, the gap in r²SCAN+rVV10 is typically 20 to 40% too narrow, by our tests, and can be under half the real one."]}, "run_times": {"this_property": ["r²SCAN single point (8 atoms, 4×4×4 k-mesh): 18 s on 4 vCPUs (AMD EPYC).", "r²SCAN single point (8 atoms, 6×6×6 k-mesh): 17 s on 16 vCPUs (AMD EPYC).", "r²SCAN single point with band energies (8 atoms, 5×5×5 k-mesh, bands at 260 k-points): 22 s on 16 vCPUs (AMD EPYC).", "r²SCAN single point with band energies (8 atoms, 5×5×5 k-mesh, bands at 14 k-points): 41 s on 4 vCPUs (AMD EPYC).", "r²SCAN+SOC single point with band energies (8 atoms, 4×4×4 k-mesh, with a search for the band edges over many further k-points): 86 s on 16 vCPUs (AMD EPYC).", "Together these used 37 vCPU-minutes."]}}